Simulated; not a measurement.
{"formula": "Ga3AlO6", "space_group": "P-1", "property": "spin–orbit splittings at the band edges", "method": {"name": "r²SCAN with spin–orbit coupling", "program": "dft", "known_error": "In our tests on 11 semiconductors with no atom heavier than tellurium, r²SCAN's split-off energies were typically 5% under the measured ones (in Carrier and Wei, arXiv:cond-mat/0403409), while its gaps are usually too narrow, and its spin splittings have had only one test against measurement (Sakano et al., arXiv:1205.3005)."}, "notes": ["The bands, and so the gap, were made self-consistent with spin–orbit coupling, with no atom moved.", "The crystal has an inversion, which with time reversal keeps every level twofold, so no band's spins are split.", "Coordinates of k are in the reciprocal axes of the conventional cell.", "The remaining notes are on the crystal's structure and ground state.", "The gap in r²SCAN is typically 20 to 30% too narrow, by our tests."], "values": {"r²SCAN_gap_without_the_coupling_eV": 3.48, "r²SCAN_gap_with_the_coupling_eV": 3.48, "valence_top_at": "near k = (0.17, 0.54, 0.58)", "conduction_bottom_at": "Γ", "valence_spin_splitting_meV": 0, "valence_spin_splitting_coefficient_α_eV_Å": 0, "conduction_spin_splitting_meV": 0, "conduction_spin_splitting_coefficient_α_eV_Å": 0}, "measured": ["Measured on Al0.5Ga1.5O3 (alloy, monoclinic beta, C2/m): band gap 5.15 eV (film, XPS energy loss onset)."], "structure": {"cell": {"a": 6.001, "b": 6.244, "c": 6.498, "alpha": 71.31, "beta": 62.51, "gamma": 76.06}, "sites": [["Ga", "2i", 0.0764, 0.3186, 0.1892], ["Ga", "2i", 0.1054, 0.1787, 0.7049], ["Ga", "2i", 0.401, 0.8149, 0.2957], ["Al", "2i", 0.4206, 0.6808, 0.8207], ["O", "2i", 0.0618, 0.6551, 0.0613], ["O", "2i", 0.1294, 0.9929, 0.248], ["O", "2i", 0.2335, 0.3286, 0.3884], ["O", "2i", 0.2851, 0.6709, 0.6145], ["O", "2i", 0.3706, 0.998, 0.7633], ["O", "2i", 0.4497, 0.352, 0.9365]], "relaxed_in": "r²SCAN", "starting_structure": "an ordered model of a disordered alloy, made by putting other elements into a structure from the Materials Project or the Crystallography Open Database and relaxing it with the learned potential PET-OMat"}, "ground_state": {"method": "r²SCAN", "program": "dft", "energy_above_hull_meV_per_atom": 3, "magnetic_order": "none"}, "notes_on_the_results": {"notes": ["Without the coupling, neither edge is a threefold level that lies clear of the other bands, so no split-off energy is given."]}, "run_times": {"this_property": ["r²SCAN+SOC single point with band energies (20 atoms, 48 k-points, with a search for the band edges over many further k-points): 13 s on 16 vCPUs (AMD EPYC)."]}}